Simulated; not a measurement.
{"formula": "Sc4TaRh5", "space_group": "P4/mmm", "property": "electric field gradients and quadrupole couplings", "method": {"name": "r²SCAN", "program": "dft", "known_error": "In our tests on 74 crystals, 83 quadrupole couplings of various elements lay typically 10% from the measured ones, and within 25% four times in five, though small ones can be far off."}, "notes": ["The gradients are for atoms at rest. Vzz is the tensor's principal value of largest size. A coupling is the size of eQVzz/h, for the isotope's tabulated quadrupole moment Q (Stone, IAEA, INDC(NDS)-0833, 2021). A site's number counts its element's sites in the structure's order.", "Spin–orbit coupling is left out, which can move the gradients at and beside Ta. In our tests it moved some heavy elements' by next to nothing, and Bi's in Bi₂Se₃ by over half."], "caution": "Some of these results are doubtful; see the notes after them.", "values": {"sites": {"Sc1": {"Vzz_1e21_V_per_m2": -0.64, "asymmetry": 0.0, "Vzz_axis": "along c", "isotope": "45Sc", "quadrupole_coupling_size_MHz": 3.41, "highest_NQR_line_MHz": 0.731}, "Sc2": {"Vzz_1e21_V_per_m2": -0.98, "asymmetry": 0.0, "Vzz_axis": "along c", "isotope": "45Sc", "quadrupole_coupling_size_MHz": 5.23, "highest_NQR_line_MHz": 1.12}, "Ta": {"Vzz_1e21_V_per_m2": 3.81, "asymmetry": 0.0, "isotope": "181Ta", "quadrupole_coupling_size_MHz": 292, "highest_NQR_line_MHz": 62.6}, "Rh1": {"Vzz_1e21_V_per_m2": 3.3, "asymmetry": 0.0}, "Rh2": {"Vzz_1e21_V_per_m2": -0.92, "asymmetry": 0.0}, "Rh3": {"Vzz_1e21_V_per_m2": 3.37, "asymmetry": 0.0}}}, "structure": {"cell": {"a": 3.169, "c": 16.405}, "sites": [["Sc", "2g", 0, 0, 0.2014], ["Sc", "2g", 0, 0, 0.4004], ["Ta", "1a", 0, 0, 0], ["Rh", "1d", 0.5, 0.5, 0.5], ["Rh", "2h", 0.5, 0.5, 0.0942], ["Rh", "2h", 0.5, 0.5, 0.2991]], "relaxed_in": "r²SCAN", "starting_structure": "a calculated one from the Alexandria database"}, "ground_state": {"method": "r²SCAN", "program": "dft", "energy_above_hull_meV_per_atom": 49, "magnetic_order": "none"}, "notes_on_the_results": {"notes": ["At Ta, Rh1, Rh2 and Rh3, a coarser mesh of k-points may change the gradient by up to a quarter, or by 0.04 × 10²¹ V/m² where it is small."]}, "run_times": {"this_property": ["r²SCAN single point with electric field gradients (10 atoms, 2,400 k-points): 18 s on 16 vCPUs (AMD EPYC).", "r²SCAN single point with electric field gradients (10 atoms, 1,176 k-points): 32 s on 4 vCPUs (AMD EPYC).", "Together these used 6.9 vCPU-minutes."]}}